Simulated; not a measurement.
{"formula": "Ba2LaBiO6", "space_group": "C2/m", "property": "Raman spectrum", "method": {"name": "harmonic modes at Γ, from force constants, Born charges and Raman tensors by perturbation theory in r²SCAN, with Placzek's formula for a powder's areas at 532 nm and 300 K, off resonance", "program": "The DFT code, with our own scripts for the modes, their symmetries and their areas", "known_error": "In our tests on 40 insulators, half of 110 measured Raman lines were met within 1.4%, and nine in ten within 7%; the line of largest area was the one that is measured strongest in 8 of 10 crystals (whose spectra we took from memory), and no efficiency was set against a measured one."}, "notes": ["Strongest means of largest area. Widths aren't calculated, and a narrow line may stand taller.", "Only a few kinds of bond are examined in naming a mode's motion, so it may also stretch others.", "Wavevectors q are in the reciprocal axes of the conventional cell.", "The vibrations are calculated without spin–orbit coupling, which can shift them with such heavy atoms.", "The remaining notes are on the crystal's structure and ground state.", "The gap in r²SCAN is typically 20 to 30% too narrow, by our tests."], "caution": "Some of these results are doubtful; see the notes after them.", "values": {"lines_allowed_by_symmetry": 12, "strongest_line_cm-1": 646, "strongest_line_percent_of_area": 54, "strongest_line_efficiency_1e-9_per_cm_per_sr": 1400, "total_efficiency_1e-9_per_cm_per_sr": 2600, "lines": [{"frequency_cm-1": 57, "symmetry": "Bg", "area_percent_of_strongest": 6, "kinetic_energy_and_motion": "O 74%, Ba 26%"}, {"frequency_cm-1": 68, "symmetry": "Bg", "area_percent_of_strongest": 12, "kinetic_energy_and_motion": "O 76%, Ba 24%"}, {"frequency_cm-1": 95, "symmetry": "Ag", "area_percent_of_strongest": 2, "kinetic_energy_and_motion": "Ba 99%"}, {"frequency_cm-1": 104, "symmetry": "Bg", "area_percent_of_strongest": 18, "kinetic_energy_and_motion": "O 51%, Ba 49%"}, {"frequency_cm-1": 105, "symmetry": "Ag", "area_percent_of_strongest": 4, "kinetic_energy_and_motion": "Ba 98%"}, {"frequency_cm-1": 198, "symmetry": "Ag", "area_percent_of_strongest": 4, "kinetic_energy_and_motion": "O 98%"}, {"frequency_cm-1": 311, "symmetry": "Bg", "area_percent_of_strongest": 5, "kinetic_energy_and_motion": "O 99%"}, {"frequency_cm-1": 319, "symmetry": "Ag", "area_percent_of_strongest": 2, "kinetic_energy_and_motion": "O 99%"}, {"frequency_cm-1": 332, "symmetry": "Ag", "area_percent_of_strongest": 10, "kinetic_energy_and_motion": "O 100%"}, {"frequency_cm-1": 474, "symmetry": "Ag", "area_percent_of_strongest": 12, "kinetic_energy_and_motion": "O 100%; stretches Bi–O"}, {"frequency_cm-1": 482, "symmetry": "Bg", "area_percent_of_strongest": 12, "kinetic_energy_and_motion": "O 100%; stretches Bi–O"}, {"frequency_cm-1": 646, "symmetry": "Ag", "area_percent_of_strongest": 100, "kinetic_energy_and_motion": "O 100%; stretches Bi–O"}], "optical_modes_by_where_symmetry_allows_them": {"Raman": "7Ag + 5Bg", "infrared": "6Au + 9Bu"}, "mean_electronic_permittivity": 4.45}, "structure": {"cell": {"a": 10.715, "b": 6.205, "c": 6.27, "beta": 125.11}, "sites": [["Ba", "4i", 0.2475, 0, 0.739], ["La", "2a", 0, 0, 0], ["Bi", "2d", 0, 0.5, 0.5], ["O", "4i", 0.266, 0, 0.1887], ["O", "8j", 0.043, 0.2613, 0.3099]], "relaxed_in": "r²SCAN", "starting_structure": "a calculated one from the Materials Project"}, "ground_state": {"method": "r²SCAN", "program": "dft", "energy_above_hull_meV_per_atom": 0, "magnetic_order": "none"}, "notes_on_the_results": {"notes": ["In the vibration at 646 cm⁻¹, with the largest move of an atom taken as 0.1 Å, the first-order changes of length include +0.09 to +0.10 Å for Bi–O (2.11 Å long) and −0.10 to −0.09 Å for La–O (2.36 to 2.38 Å long).", "For the three strongest lines, the sites with at least 15% of the kinetic energy are: O2 (71%) and O1 (29%) in the Ag line at 646 cm⁻¹; Ba (49%), O2 (31%) and O1 (21%) in the Bg line at 104 cm⁻¹; O2 (47%), O1 (29%) and Ba (24%) in the Bg line at 68 cm⁻¹. An element's sites are numbered in the structure's order.", "With a least direct gap of only 2.71 eV in r²SCAN, the Raman strengths are rough, and in our test a gap of 1.2 eV gave ZnO the wrong strongest line. They grow fast as a gap narrows, so any error in the gap shows in them, and a laser of 2.33 eV that is near the real gap, or above it, gives other strengths, by resonance.", "Its harmonic spectrum, by frozen waves, has a mode of 32i cm⁻¹ at the zone-boundary point q = (1, 0, 0), so the crystal may distort at 0 K, and all of this is for the undistorted structure."]}, "run_times": {"this_property": ["r²SCAN DFPT Γ-point phonons, permittivity and Born charges with their ground state (10 atoms, 96 k-points, further k-points of its own for the field's response): 30 s on 16 vCPUs (AMD EPYC).", "r²SCAN DFPT Raman tensors and χ⁽²⁾ with their ground state (10 atoms, 4×4×4 k-mesh, further k-points of its own for the field's response): 82 s on 16 vCPUs (AMD EPYC).", "Together these used 30 vCPU-minutes."]}}